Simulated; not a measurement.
{"formula": "Sr2(CN2)Cl2", "space_group": "C2/m", "property": "point defect", "of": {"defect": "S on Cl's site"}, "method": {"name": "r²SCAN supercell at one k-point, searched from several starting structures in PBEsol, corrected for its size, and set against HSE06's band edges", "program": "VASP 6.6.1, with our DFT code for the band edges and the permittivity, and pydefect 0.10.1 for the correction", "known_error": "Twenty-four acceptors' levels were 0.26 eV from measured ones on average, and mostly too deep; formation energies were 0.5 eV off for Schottky and Frenkel pairs, nearly all in halides, and a like calculation of neutral oxygen vacancies was 0.8 eV off."}, "notes": ["Charges from +1 to −1 were calculated, in a supercell of 56 atoms whose images lie 11.2 Å apart. There, at one mean-value k-point, away from Γ, VASP relaxed eleven defect structures with PBEsol, and then, with r²SCAN, the best at each charge that the defect held. A relaxation stops, often at its first step in the second functional, once it is predicted to gain under 4 meV more in the first or 8 meV in the second, and that gain is counted. One that runs out of steps may have up to 50 meV left. The size correction (after Kumagai and Oba) uses a static permittivity of 6.3 to 7.9 by axis.", "The remaining notes are on the crystal's structure and ground state.", "The gap in r²SCAN is typically 20 to 30% too narrow, by our tests."], "caution": "Some of these results are doubtful; see the notes after them.", "structure": {"cell": {"a": 9.655, "b": 4.267, "c": 7.275, "beta": 97.98}, "sites": [["Sr", "4i", 0.3179, 0, 0.2284], ["C", "2a", 0, 0, 0], ["N", "4i", 0.1151, 0, 0.946], ["Cl", "4i", 0.37, 0, 0.6488]], "relaxed_in": "r²SCAN", "starting_structure": "a measured one from the Crystallography Open Database"}, "values": {"host_band_gap_eV": 5.46, "stable_charges": [1, 0, -1], "transition_levels": [{"charges": "+1/0", "above_valence_band_eV": 0.28, "below_conduction_band_eV": 5.19}, {"charges": "0/-1", "above_valence_band_eV": 1.34, "below_conduction_band_eV": 4.12}], "formation_energy_with_fermi_level_at_valence_band_top_eV": {"+1": 2.62, "0": 2.9, "-1": 4.24}, "formation_energy_with_fermi_level_in_mid_gap_eV": 1.51, "growth_for_these_energies": {"favours_the_defect": "most", "chemical_potentials_from_elements_at_0_K_eV": {"S": -2.79, "Cl": -3.21}, "in_equilibrium_with": ["elemental C", "N₂ gas at 1000 K and 1 bar", "solid SrS from the Materials Project"]}, "unpaired_electrons": {"+1": 0, "0": 1, "-1": 0}, "capture_of_a_carrier": {"charge_before": 0, "captures": "electron", "zero_phonon_line_eV": 4.12, "relaxation_energy_eV": 0.93, "mean_phonon_energy_meV": 33, "huang_rhys_factor": 28.3, "classical_barrier_to_nonradiative_capture_eV": 2.74, "emission_peak_if_radiative_eV": 3.19, "emission_width_at_300_K_eV": 0.55}}, "ground_state": {"method": "r²SCAN", "program": "our DFT code", "energy_above_hull_meV_per_atom": 0, "magnetic_order": "none"}, "notes_on_the_results": {"notes": ["Aligned by the mean electrostatic potential, HSE06's valence-band top lies 0.54 eV below r²SCAN's, and its conduction-band bottom 0.16 eV above r²SCAN's, whose gap is 4.76 eV with the supercell's settings. Unless it is said below, a deep level stays put while those edges move, so its depth changes by that edge's shift.", "At a charge of −1, it has 4 Sr at 2.89 Å, 2 C at 3.51 Å, 5 N at 3.54 to 3.73 Å and 3 Cl at 3.61 to 3.74 Å, where Cl had 4 Sr at 3.02 Å, 2 C at 3.43 Å, 5 N at 3.49 to 3.66 Å and 3 Cl at 3.53 to 3.64 Å. At a charge of 0, with one unpaired electron and 77% of the atoms' spin on one S, it has 4 Sr at 2.98 to 3.17 Å, 2 C at 3.32 Å, 5 N at 3.46 to 3.61 Å and 3 Cl at 3.49 to 3.78 Å, where Cl had 4 Sr at 3.02 Å, 2 C at 3.43 Å, 5 N at 3.49 to 3.66 Å and 3 Cl at 3.53 to 3.64 Å. At a charge of +1, it has 3 Cl at 2.10 to 3.80 Å, 2 Sr at 2.97 to 3.02 Å, 2 C at 3.58 Å and 2 N at 3.70 Å, where Cl had 4 Sr at 3.02 Å, 2 C at 3.43 Å, 5 N at 3.49 to 3.66 Å and 3 Cl at 3.53 to 3.64 Å (of which 2 Sr are now 3.47 Å away and 3 N are now 3.87 to 3.98 Å away), and lies 0.5 Å off the site, and one Cl atom has moved 0.9 Å towards the defect's site.", "At a charge of 0 the defect can capture an electron from the conduction-band bottom, which frees 4.12 eV. The atoms then move, by 3.6 amu^½ Å in mass-weighted distance, and give 0.93 eV to phonons, so the emission peaks at 3.19 eV. Of that relaxation, 0.36 eV is the correction for the cell's size, mostly for the ions' polarisation beyond it. The motion and its forces are only those within the cell. By the forces that set off that motion, the phonons' mean energy is 33 meV, and so the Huang–Rhys factor is 28. That makes the band 0.41 eV wide at half its height in the cold, and 0.55 eV at 300 K. The two states' parabolas cross 2.7 eV up, which is the classical barrier to capture without light. Any error in HSE06's gap passes into these energies. Stiff modes rule the phonons' mean energy, so the Huang–Rhys factor is a lower bound. The electron is taken from its band's edge, though by this method it first traps itself in this crystal, by 0.72 eV, which would lower the zero-phonon line by as much. In our tests in GaN, this method's emission peaks were 0.15 to 0.9 eV too low.", "Cl₂ and N₂ are taken as no richer than at 1000 K and 1 bar, and all else is at 0 K. With the Fermi level less than 1.22 eV below the conduction-band bottom its energy is below zero, so it would form until it had pushed the Fermi level back.", "The level (+1/0) lies inside r²SCAN's own valence band, and would leave the gap if it moved with that edge to HSE06's. By this method, the last hole at a charge of +1 is bound hardly more deeply, if at all, than one that traps itself in the perfect crystal, which gains 0.67 eV with its self-interaction avoided. So it may belong or pass to the host, and that charge may not be stable. Only the nearest neighbours are listed, so longer bonds may be left out. HSE06 often makes so wide a gap too narrow, by a few tenths of an eV or, in the widest, by over 2 eV, so levels may lie further from one edge or both than is given, and one just inside the true gap may be missed. The edges' error also passes into the formation energies of charged states, and of those with a shallow or localised carrier."]}, "run_times": {"this_property": ["Our DFT code, r²SCAN single point (7 atoms, 72 k-points): 5 s on 4 vCPUs (AMD EPYC).", "Our DFT code, HSE06 single point with band energies (7 atoms, 36 k-points, bands at 3 k-points): 30 s on 16 vCPUs (Intel Xeon).", "Our DFT code, r²SCAN single point with band energies (7 atoms, 162 k-points, bands at 4 k-points): 5 s on 4 vCPUs (AMD EPYC).", "Our DFT code, r²SCAN DFPT Γ-point phonons, permittivity and Born charges with their ground state (7 atoms, 72 k-points, further k-points of its own for the field's response): 8 s on 16 vCPUs (AMD EPYC).", "pydefect, finite-size charge corrections, 12 runs: 2 to 3 s each on 4 vCPUs, summing to 26 s.", "Its runs, timed or not, include those on the perfect crystal, and any on an element, but not those behind its hull of competing phases."]}}